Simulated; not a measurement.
{"formula": "Cd2ZnSe2S", "space_group": "Cmc2_1", "property": "point defect", "of": {"defect": "Cd on Zn's site"}, "method": {"name": "r²SCAN+rVV10 supercell at one k-point, searched from several starting structures in PBEsol, corrected for its size, and set against HSE06's band edges", "program": "VASP 6.6.1, with our DFT code for the band edges and the permittivity, and pydefect 0.10.1 for the correction"}, "notes": ["Charges from +2 to −2 were calculated, in a supercell of 48 atoms whose images lie 9.8 Å apart. There, at one mean-value k-point, away from Γ, VASP relaxed 17 defect structures with PBEsol, and then, with r²SCAN+rVV10, the best at each charge that the defect held. A relaxation stops, often at its first step in the second functional, once it is predicted to gain under 4 meV more in the first or 8 meV in the second, and that gain is counted. One that runs out of steps may have up to 50 meV left. The size correction (after Kumagai and Oba) uses a static permittivity of 9.2 to 9.8 by axis.", "An electron that might trap itself beside it wasn't sought. Only the nearest neighbours are listed, so longer bonds may be left out.", "The remaining notes are on the crystal's structure and ground state.", "The gap in r²SCAN+rVV10 is typically 20 to 30% too narrow, by our tests."], "caution": "Some of these results are doubtful; see the notes after them.", "structure": {"cell": {"a": 12.505, "b": 7.166, "c": 6.708}, "sites": [["Cd", "8b", 0.1588, 0.1754, 0], ["Zn", "4a", 0, 0.3515, 0.4833], ["Se", "8b", 0.1557, 0.1793, 0.6059], ["S", "4a", 0, 0.3563, 0.1348]], "relaxed_in": "r²SCAN+rVV10", "starting_structure": "a calculated one from the Alexandria database"}, "values": {"host_band_gap_eV": 2.03, "stable_charges": [0], "transition_levels": [], "formation_energy_with_fermi_level_at_valence_band_top_eV": {"0": 0.01}, "formation_energy_with_fermi_level_in_mid_gap_eV": 0.01, "growth_for_these_energies": {"favours_the_defect": "most", "chemical_potentials_from_elements_at_0_K_eV": {"Cd": 0.0, "Zn": -0.38}, "in_equilibrium_with": ["the phases into which the crystal would decompose, in its place", "solid ZnS from the Materials Project", "solid CdS from the Materials Project"]}, "opposite_growth": {"chemical_potentials_from_elements_at_0_K_eV": {"Cd": 0.0, "Zn": -0.2}, "in_equilibrium_with": ["the phases into which the crystal would decompose, in its place", "solid CdSe from the Materials Project", "solid ZnSe from the Materials Project"], "adds_to_formation_energy_eV": 0.17}}, "ground_state": {"method": "r²SCAN+rVV10", "program": "our DFT code", "energy_above_hull_meV_per_atom": 22, "magnetic_order": "none"}, "notes_on_the_results": {"notes": ["Aligned by the mean electrostatic potential, HSE06's valence-band top lies 0.32 eV below r²SCAN+rVV10's, and its conduction-band bottom 0.25 eV above r²SCAN+rVV10's, whose gap is 1.46 eV with the supercell's settings. Unless it is said below, a deep level stays put while those edges move, so its depth changes by that edge's shift.", "The defect is neutral at every Fermi level, with no level in the gap.", "At a charge of 0, it has 2 S at 2.50 Å and 2 Se at 2.60 Å, where Zn had 2 S at 2.33 Å and 2 Se at 2.45 Å.", "These energies put the crystal 22 meV per atom above its competing phases of other formulas, which is within the functional's error, so it is taken as level with them, which narrows the chemical potentials' range or fixes them.", "With the Fermi level at the valence-band top, the formation energy is 1.99 eV at a charge of +2. By these runs that charge is never stable, and in a larger cell the defect may not keep it."], "on_the_method": {"known_error": "This sort of defect wasn't checked systematically, but donors' levels deeper than 0.1 eV were 0.4 eV from measured ones on average, and anion vacancies' 0.6 eV; formation energies were 0.5 eV off for Schottky and Frenkel pairs, nearly all in halides, and a like calculation of neutral oxygen vacancies was 0.8 eV off."}}, "run_times": {"this_property": ["Our DFT code, r²SCAN single point, 2 runs (12 atoms): 9 s (36 k-points) and 20 s (128 k-points) on 4 vCPUs (AMD EPYC).", "Our DFT code, r²SCAN single point with band energies, 3 runs (12 atoms, 36 k-points): from 10 s (bands at 4 k-points) to 27 s (bands at 57 k-points) on 4 vCPUs (AMD EPYC), summing to 47 s.", "Our DFT code, HSE06 single point (12 atoms, 36 k-points): 69 s on 16 vCPUs (AMD EPYC).", "Our DFT code, r²SCAN single point with band energies (12 atoms, 64 k-points, bands at 4 k-points): 20 s on 4 vCPUs (AMD EPYC).", "Our DFT code, r²SCAN DFPT Γ-point phonons, permittivity and Born charges with their ground state (12 atoms, 72 k-points, 6×6×6 k-mesh for the density and further k-points of its own for the field's response): 2.7 min on 16 vCPUs (AMD EPYC).", "pydefect, finite-size charge corrections, 14 runs: 2 to 3 s each on 4 vCPUs, summing to 31 s.", "Its runs, timed or not, include those on the perfect crystal, and any on an element, but not those behind its hull of competing phases."]}}